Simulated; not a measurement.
{"formula": "Sm3Pt7Sb4", "space_group": "C2/m", "property": "plasma frequency and Fermi velocity", "method": {"name": "r²SCAN", "program": "Our DFT code and BoltzTraP2 26.3.1", "known_error": "In our tests on 28 metals, its plasma frequencies missed the measured ones by 13% in the median and were mostly too high, most of all in the magnets Fe and FeSn, at 1.7 and 2.6 times the measured."}, "notes": ["BoltzTraP2 interpolated the bands from 1412 irreducible k-points. The sums over the Fermi surface are at 300 K, without spin–orbit coupling. The plasma frequency is Drude's, unscreened. All electrons are taken to have one mean free path λ, which isn't calculated. Correlations that make electrons heavier are left out.", "The remaining notes are on the crystal's structure and ground state.", "Sm is calculated as trivalent, with its 4f electrons held in the core, so their moment and levels are left out. Its PAW file is pslibrary's, regenerated with an added f projector that was set by agreement with VASP.", "The ground state's values with spin–orbit coupling are our DFT code's without it, plus the changes that VASP finds in r²SCAN, since our DFT code can't add it with our PAW files that hold 4f electrons in the core."], "structure": {"cell": {"a": 16.586, "b": 4.272, "c": 10.471, "beta": 128.99}, "sites": [["Sm", "2a", 0, 0, 0], ["Sm", "4i", 0.3288, 0, 0.3152], ["Pt", "2c", 0, 0, 0.5], ["Pt", "4i", 0.1228, 0, 0.8447], ["Pt", "4i", 0.33, 0, 0.7294], ["Pt", "4i", 0.4832, 0, 0.6735], ["Sb", "4i", 0.1395, 0, 0.409], ["Sb", "4i", 0.3283, 0, 0.9742]], "relaxed_in": "r²SCAN", "starting_structure": "a measured one from the Crystallography Open Database"}, "values": {"plasma_frequency_eV": 3.14, "rms_fermi_velocity_1e5_m_per_s": 4.23, "resistivity_times_mean_free_path_1e-16_ohm_m2": 22.6, "lowest_plasma_frequency_eV": 2.22, "highest_plasma_frequency_eV": 4.01, "resistivity_times_mean_free_path_along_best_axis_1e-16_ohm_m2": 14.8, "resistivity_times_mean_free_path_along_worst_axis_1e-16_ohm_m2": 40.3}, "ground_state": {"method": "r²SCAN", "program": "our DFT code", "energy_above_hull_meV_per_atom": 29, "magnetic_order_without_4f_moments": "none"}, "notes_on_the_results": {"notes": ["The plasma frequency is 4.01 eV along b, 2.93 at 12° from c and 2.22 at 12° from the normal to the bc plane, with a root mean square of 3.14. On their own k-mesh, these sums have 0.43 states per eV and atom at the Fermi level.", "The resistivity times λ is 14.8 × 10⁻¹⁶ Ω m² along b, 24.7 at 14° from c and 40.3 at 14° from the normal to the bc plane, with a harmonic mean of 22.6."]}, "run_times": {"this_property": ["Our DFT code, r²SCAN single point with band energies, 8 runs (14 atoms, 160 k-points): from 18 s (bands at 85 k-points) to 56 s (bands at 706 k-points) on 16 vCPUs, summing to 5.5 min.", "BoltzTraP2, band interpolation and Boltzmann transport, 4 runs (14 atoms, 8 bands): from 4 s (85 irreducible k-points) to 11 s (1,412 irreducible k-points) on 4 vCPUs (AMD EPYC), summing to 25 s.", "Together these used 89 vCPU-minutes."]}}